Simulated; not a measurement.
{"formula": "In2GaAlSe6", "space_group": "C2/c", "property": "relaxed structure and formation energy", "method": {"name": "r²SCAN+rVV10", "program": "dft"}, "notes": ["A learned potential took the relaxation's first steps, and DFT finished it. No distortion of lower symmetry was looked for, except any that an order of spins or orbitals brings, so the crystal may be unstable against one.", "The hull is built from a list of measured and predicted phases of these elements, in the same method. Most of those were relaxed by a learned potential and then loosely by DFT, which in a few left the potential's cell as it was.", "A label such as Se1 counts that element's sites, in the structure's order.", "The formation energy is relative to fcc In, α-Ga, fcc Al and trigonal Se.", "Our list of phases has no other structure of this formula, so none was compared."], "caution": "Some of these results are doubtful; see the notes after them.", "values": {"formation_energy_eV_per_atom": -0.72, "energy_above_hull_meV_per_atom": 51, "cohesive_energy_eV_per_atom": 3.55, "band_gap_eV": 1.03, "gap_is_direct": true, "least_direct_gap_eV": 1.03, "density_g_per_cm3": 5.16, "volume_Å3_per_atom": 25.77, "magnetic_order": "none", "dimensions_of_bonding": 3, "is_polar": false, "nearest_neighbours_Å": {"Al–Se": 2.4, "Ga–Se": 2.4, "In–Se": 2.69}, "neighbours": {"In": "6 Se (5 at 2.69 to 2.76 and 1 at 3.35 Å) [InSe₅ square pyramid]", "Ga": "4 Se (2 at 2.40 and 2 at 2.43 Å) [GaSe₄ tetrahedron, angles 101 to 124°]", "Al": "4 Se at 2.40 Å [AlSe₄ tetrahedron, angles 102 to 118°]", "Se1": "1 Al at 2.40 Å, 1 Ga at 2.43 Å (Al–Se–Ga 78°) and 1 In at 2.74 Å", "Se2": "4 In (3 at 2.69 to 2.72 and 1 at 3.35 Å)", "Se3": "1 Ga at 2.40 Å, 1 Al at 2.40 Å (Ga–Se–Al 78°) and 1 In at 2.76 Å"}, "shortest_distances_of_other_pairs_Å": {"Ga–Al": 3.04, "In–In": 3.59}, "lowest_mixture_of_other_formulas": [{"formula": "InAlSe3", "space_group": "P6_1", "share_of_atoms": 0.5, "formation_energy_eV_per_atom": -0.847, "structure_is_from": "the Materials Project"}, {"formula": "InGaSe3", "space_group": "P6_1", "share_of_atoms": 0.5, "formation_energy_eV_per_atom": -0.694, "structure_is_from": "the Materials Project"}], "energy_above_that_mixture_meV_per_atom": 51}, "structure": {"cell": {"a": 11.986, "b": 16.349, "c": 6.067, "beta": 119.88}, "sites": [["In", "8f", 0.1252, 0.0845, 0.0774], ["Ga", "4e", 0, 0.3214, 0.25], ["Al", "4e", 0, 0.6724, 0.25], ["Se", "8f", 0.113, 0.4143, 0.6071], ["Se", "8f", 0.1325, 0.0794, 0.6367], ["Se", "8f", 0.1386, 0.2523, 0.1305]], "relaxed_in": "r²SCAN+rVV10", "before_relaxation": {"source": "a calculated one from the Alexandria database", "space_group": "C2/c", "cell": {"a": 12.198, "b": 16.697, "c": 6.281, "beta": 120.47}, "sites": [["In", "8f", 0.1256, 0.0836, 0.0696], ["Ga", "4e", 0, 0.3188, 0.25], ["Al", "4e", 0, 0.6756, 0.25], ["Se", "8f", 0.1105, 0.41, 0.6065], ["Se", "8f", 0.1336, 0.0775, 0.6459], ["Se", "8f", 0.137, 0.2507, 0.1281]]}}, "notes_on_the_results": {"notes": ["Through its 6 Se, In shares edges with 5 In, and corners with 2 In (In–Se–In 176°), 2 Ga and 2 Al. Through its 4 Se, Ga shares edges with 2 Al, and corners with 4 In. Through its 4 Se, Al shares edges with 2 Ga, and corners with 4 In.", "No moments survive from a start with parallel spins.", "The band gap is direct, at Γ.", "At its size, the gap in r²SCAN+rVV10 is typically 20 to 40% too narrow, by our tests, and can be under half the real one."], "on_the_method": {"known_error": "On compounds with a large volume per atom in our tests, it missed measured formation enthalpies by 0.06 eV per atom and volumes by 1.7% on average. Its competing phases and elements may have used any of our builds. Put on one zero, their energies agreed within 0.13 meV per atom in nine of ten, but about one magnetic run in fifty ended in another state."}}, "run_times": {"relaxation_and_ground_state": ["The learned potential PET-MAD, first guess at the structure, which DFT may not use (20 atoms): 15 s on 4 vCPUs (AMD EPYC).", "r²SCAN+rVV10 single point, 2 runs (20 atoms): 13 s (24 k-points, spin-polarised) and 17 s (72 k-points) on 16 vCPUs (AMD EPYC).", "r²SCAN+rVV10 relaxation (20 atoms, 45 k-points, 7 steps): 23 s on 16 vCPUs (AMD EPYC).", "r²SCAN+rVV10 single point with band energies, 2 runs (20 atoms, 24 k-points): 10 s (bands at 5 k-points) and 18 s (bands at 54 k-points) on 16 vCPUs (AMD EPYC).", "Together these used 23 vCPU-minutes."]}}